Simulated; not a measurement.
{"formula": "BrF4·2HF", "space_group": "Pc", "property": "refractive index and optical absorption", "method": {"name": "r²SCAN+rVV10 by independent particles, moved to HSE06's gap, without excitons, local fields, phonons or spin–orbit coupling", "program": "dft", "known_error": "We have no test on magnets, and in our tests on 54 other crystals with direct gaps over 1.2 eV, it missed the refractive index measured below the gap by 3% on average."}, "notes": ["In a magnet one shift for all transitions is crude, and those within an ion's own shell, which colour many such crystals, are missing. Local fields, which are strong in a molecule or a molecular ion, would lower the index most along its bonds, and can halve the birefringence.", "The onsets rest on HSE06's gap, which is too narrow in such crystals, and leave out excitons, which lower a real edge and so take back much of that error, or reverse it. In our two tests, that gap lay 0.3 and 0.4 eV above the measured edge of absorption.", "The remaining notes are on the crystal's structure and ground state.", "r²SCAN+rVV10 can choose the wrong magnetic order, or give one to a crystal that really has none."], "caution": "The crystal's structure or ground state is in some doubt; see the notes after the results.", "structure": {"cell": {"a": 4.225, "b": 4.133, "c": 12.975, "beta": 98.52}, "sites": [["H", "2a", 0, 0.1216, 0], ["H", "2a", 0.0739, 0.3757, 0.5038], ["Br", "2a", 0.496, 0.2931, 0.2439], ["F", "2a", 0.1963, 0.4249, 0.0148], ["F", "2a", 0.2607, 0.1312, 0.3383], ["F", "2a", 0.3911, 0.066, 0.6635], ["F", "2a", 0.6855, 0.4248, 0.8414], ["F", "2a", 0.8189, 0.3732, 0.168], ["F", "2a", 0.879, 0.0777, 0.4908]], "relaxed_in": "r²SCAN+rVV10", "starting_structure": "a calculated one from the Alexandria database"}, "values": {"refractive_index_at_long_wavelengths": 1.6, "electronic_permittivity": 2.56, "refractive_index_at_589_nm": 1.64, "refractive_index_at_589_nm_by_polarisation": {"at 40° from a": 1.53, "along b": 1.65, "at 32° from c": 1.73}, "birefringence_at_long_wavelengths": 0.189, "birefringence_at_589_nm": 0.207, "abbe_number": null, "onset_of_direct_absorption_at_1_per_μm_eV": 2.68, "onset_above_band_gap_eV": 0.13, "onset_of_direct_absorption_at_10_per_μm_eV": 4.46, "direct_absorption_at_589_nm_per_μm": 0, "efficiency_of_an_ideal_solar_cell_0.5_μm_thick_by_direct_absorption_percent": 1.9}, "ground_state": {"method": "r²SCAN+rVV10", "program": "dft", "energy_above_hull_meV_per_atom": 69, "magnetic_order": "antiferromagnetic"}, "notes_on_the_results": {"notes": ["Every transition is moved up by 1.24 eV, which makes the least direct gap 2.68 eV, as in HSE06. The band gap in HSE06 is 2.55 eV, and without phonons nothing is absorbed between the two.", "The transition across r²SCAN+rVV10's least direct gap is forbidden or nearly so: its Kane energy 2|p|²/m is under 0.01 eV. No transition at that point up to 3.0 eV higher has a mean Kane energy of 1 eV.", "Up to 10 eV, the mean ε₂, smoothed by 0.1 eV, has 5 peaks, of which the lowest in energy and the most prominent are 0.32 at 3.7 eV, 1.4 at 4.6 eV, 6.2 at 7.7 eV and 1.9 at 9.5 eV.", "The mean index rises by 0.0612 from 656 to 486 nm, for an Abbe number of 10.4, which doesn't count, since the crystal absorbs at or near those wavelengths.", "Sunlight (AM1.5G) offers 5.6 mA/cm² above the band gap of 2.55 eV, of which a film 500 nm thick on a mirror, with no reflection at its front, absorbs 0.9 by direct transitions. With only the radiative loss of a perfect absorber with that gap, a film's efficiency would be 1.9%.", "The remaining notes are on the crystal's structure and ground state.", "The crystal's relaxation began in space group P2_1/c with 18 atoms in the primitive cell, and didn't keep that symmetry.", "Against the structure on which the magnetic orders were first compared, the lowest one's relaxation shifts atoms by up to 0.25 Å.", "Where a spin is spread over several atoms, as here, the gap in r²SCAN+rVV10 was typically about half of HSE06's in our tests."]}, "run_times": {"this_property": ["HSE06 single point with band energies (36 atoms, 20 k-points, bands at 7 k-points, spin-polarised): 2.0 min on 16 vCPUs (Intel Xeon).", "r²SCAN+rVV10 single point with independent-particle optics (36 atoms, 84 k-points, 202 bands, k·p interpolation between the k-points, spin-polarised): 2.8 min on 16 vCPUs (Intel Xeon).", "r²SCAN+rVV10 single point with independent-particle optics (36 atoms, 84 k-points, 1 k-point for the optics, 45 empty bands, spin-polarised): 1.9 min on 16 vCPUs (Intel Xeon).", "Together these used 1.8 vCPU-hours."]}}